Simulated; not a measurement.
{"subject": "A step of wet etching: the Ti–O bond of Ti(OH)₃–OTi(OH)₃, attacked in water by OH⁻, with 4 further water molecules", "context": "The cluster is a free molecule that stands for one site of TiO₂, with no lattice to hold it. A metal starts with at most four neighbours here, fewer than it has in many solids, and so may react far more easily than its film. Its levels include its uptake of water, which is taken to be fast, so they aren't like for like with a nonmetal's. It can take up only the case's own few waters, which it shares with any second metal, so it may still have too few. The etchant is met in TMAH, KOH and ammonia baths. Clusters and etchants are crossed systematically, so this needn't be a workable etch, and one step's rate isn't a film's etch rate.", "cluster_smiles": "[OH][Ti]([OH])([OH])[O:2][Ti:1]([OH])([OH])[OH]", "etchant_smiles": "[OH-:3]", "numbered_atoms": "1 is the centre, 2 leaves it, and 3 or an atom like it attacks. Protons on N, O, S and halogens are free to move, so the names are of the starting forms.", "total_charge": -1, "method": {"search": "A learned potential (OrbMol-v2), with a correction for the solvent that we fitted to DFT, searched at random for the complexes, intermediates and saddles, with protons passing directly or by way of the other molecules. It kept only paths on which the named etchant breaks the named bond, though a water may bind the centre too, and which leave the cluster's other bonds whole. So an attack by another of the molecules, on another bond or on a capping group may be faster. It also left out structures with a further bridge to a metal, which can be much lower. Most of that search ran on a quicker network that we taught to copy the potential, which then refined the lowest. A second search tried more of the waters on each metal, and other ways of sharing them and their protons, at the minima and saddles of the likelier paths, and a third did so again at those that then seemed to decide the barrier. DFT converged those that seemed clearly lower, and ωB97M-V chose among them. B3LYP-D4 binds each of a metal's ligands about 10 kJ/mol more weakly than ωB97M-V. That, and its liking for H₃O⁺, were then allowed for in choosing those forms, the paths and the side wells. All structures are closed shells, so no path by way of radicals, or of the solid's own electrons and holes, was searched.", "structures_and_vibrations": "B3LYP-D4 in PySCF, in a C-PCM continuum of water with SMD's radii (but at least 2 Å for metals), then converged the lowest candidates, followed each saddle downhill to both its ends by relaxations in short steps, and gave the vibrations, by differences of its forces. Its basis is def2-SVP on H to F, and def2-TZVP on heavier atoms without the main groups' f functions, with diffuse functions on N, chalcogens and halogens. Every structure, vibration and energy here is from DFT or beyond. ", "energies": "Final energies are single points by PySCF, in the def2-TZVPD basis with density fitting, in SMD's continuum of water at 25 °C, with SMD18's radii for Br and I and at least 2 Å for each metal. Elements past Kr have def2's scalar-relativistic core potentials, and there is no other relativity, no spin–orbit coupling and no counterpoise correction. The second continuum is C-PCM, with 1.2 times the van der Waals radii (1.32 Å for H, and at least 2.4 Å for metals) and no surface tensions. The values in a vacuum are on the same structures. There most ions with two or more negative charges don't bind their last electrons, which only the basis holds in. CCSD(T) is a composite estimate of its basis limit in a vacuum, with ωB97M-V's solvation energy added: Hartree–Fock in quadruple zeta, MP2's correlation extrapolated from triple and quadruple zeta (both by PySCF), and Psi4's DLPNO-CCSD(T) less its local MP2 in triple zeta, with its normal cut-offs, but for a tight one on pairs and looser ones on triples. The bases are jun-cc-pV(n+d)Z for H, B to F and Al to Cl, cc-pwCVnZ for the d block, and aug-cc-pwCVnZ less its highest diffuse shell for the heavier p block, with core potentials from Cu on. The d block's outer cores and the heavier p block's d shells are correlated, and other cores are frozen. On 14 small reactions of ours, the local approximation was 0.014 eV (0.6% of their mean size) from canonical CCSD(T) on average, and at most 0.04 eV (3%), and bound every complex a little too weakly.", "charges_and_bond_orders": "Charges, Wiberg's bond orders (both in intrinsic atomic orbitals) and frontier levels are ωB97M-V's in SMD. Atoms are numbered by their lines in that point's own structure, and angles are in degrees.", "free_energies": "A free energy adds to each method's energy the zero-point and thermal terms of a rigid rotor and harmonic oscillator, with Grimme's free-rotor entropy for soft modes, at 1 mol/L. Each state is the lowest arrangement that was found for it, with no symmetry number or entropy of conformers, so values are for one bond. Changes of conformer and of hydrogen bonds, the moves of protons away from an intermediate's centre or within the reactants' and products' complexes, and a metal's uptake of water are all taken to be fast.", "barriers_and_rates": "The barrier is the largest rise in free energy along the path, from the separate reactants, their complex, or any intermediate that is reached before that rise's top. B3LYP-D4, with estimated thermal terms, judges which minima off the path are so reached. But where such a minimum seemed deep enough to raise the barrier, and its way in lay within about 30 kJ/mol of that top, ωB97M-V at 25 °C settles it for all methods. Every method's barrier is along the path that is lowest by ωB97M-V, which needn't be its own lowest. Rates are Eyring's, with no tunnelling or recrossing. The continuum is that of pure water at 25 °C at every temperature, which is a rough stand-in for a hot or concentrated bath, and its own entropy is counted in the energy. Bringing molecules together costs a gas's entropy here, so a barrier from the separate reactants probably grows too fast with temperature, by roughly 15 kJ/mol in 100 K, and these rates give no reliable activation energy."}, "known_errors": "These calculations missed their check against measurements, in every method. On 31 measured rates of molecules in water, ωB97M-V's barriers are 13 kJ/mol (17%) off on average, which is over a hundredfold in rate. It orders 49 of 53 clearly different pairs of molecules' rates rightly, but its differences are about as far off as the measured ones are large. Against 19 etch rates of Si, Ge and their compounds, each taken as one site's barrier, it's 27 kJ/mol (30%) off, and orders only 16 of 21 clear pairs rightly, so it doesn't predict selectivities. Its 22 activation energies are 30 kJ/mol (51%) too low on average. No molecule tested an oxidation, fluoride's attack on Si, or any bond of Si or Ge but Si–O, and nothing tested HfO₂, ZrO₂, a low-k film or any III–V compound but AlN. For metals, ωB97M-V's barriers are 15 kJ/mol (29%) too low on average for eight exchanges on dissolved Al and Ga. Against nine etch rates of metals' oxides they are 44 (54%) too low, and order only 8 of 14 clear pairs rightly. Water's own path also runs in such a bath, so a barrier above water's doesn't mean that this etchant slows the step. In our own tests, three new searches in place of the one, with an earlier and less thorough way of following them up, moved 102 barriers by 4 kJ/mol (6%) on average, 13 of them by over 10, and by at most 26. Converging and vibrating the structures again in a triple-zeta basis on every atom moved 21 smaller cases' barriers by 1.2 kJ/mol (1.4%) on average, and by at most 4. The forces leave out the grid's response. Adding it, on a finer grid, moved 34 structures' free energies by 0.3 kJ/mol on average (0.4% of a typical barrier), and by at most 3.", "separate_reactants": {"about": "The zero of every level is the cluster alone at 1 mol/L, and the etchant together with its waters at 1 mol/L, each in the continuum. Its metal has taken up no more water there, so the other levels include any that it then binds. The etchant's waters are arranged as in a further search, for forms with fewer hydrogen bonds, whose softer vibrations lower the free energy. ", "cluster": {"centre": "Ti6", "centre's_charge": 1.53, "centre's_neighbours": [{"atoms": "Ti6–O5", "group": "O(Ti), which leaves", "length_ang": 1.803, "bond_order": 0.99, "charge": -0.75, "hydrogen_bonds_accepted": 0}, {"atoms": "Ti6–O7", "group": "OH", "length_ang": 1.813, "bond_order": 0.99, "charge": -0.79, "hydrogen_bonds_accepted": 0, "angle_from_the_leaving_atom": 113}, {"atoms": "Ti6–O8", "group": "OH", "length_ang": 1.843, "bond_order": 0.87, "charge": -0.8, "hydrogen_bonds_accepted": 1, "angle_from_the_leaving_atom": 102}, {"atoms": "Ti6–O9", "group": "OH", "length_ang": 1.822, "bond_order": 0.96, "charge": -0.8, "hydrogen_bonds_accepted": 0, "angle_from_the_leaving_atom": 112}], "highest_filled_eV": -11.124, "lowest_empty_eV": 0.459}, "etchant_with_its_waters": {"molecules": "OH⁻ + 4 H₂O", "highest_filled_eV": -9.997}}, "mechanism": "hydrolysis, in which the metal's uptake of water isn't counted as a step of its own", "lowest_path_found": [{"point": "the reactants' complex", "molecules": "Ti₂H₅O₇⁻ + 5 H₂O", "free_energy_at_25_C_kJ_per_mol": {"ωB97M-V": -40.1, "PBE0-D3(BJ)": -47.1, "r²SCAN-D4": -47.0, "LC-ωPBE-D3(BJ)": -37.0, "ωB97M-V in C-PCM": -57.2}, "energy_without_thermal_terms_by_ωB97M-V_kJ_per_mol": -137.7, "centre": "Ti6", "centre's_charge": 1.42, "centre's_neighbours": [{"atoms": "Ti6–O5", "group": "O(Ti), which leaves", "length_ang": 1.89, "bond_order": 0.71, "charge": -0.78, "hydrogen_bonds_accepted": 0}, {"atoms": "Ti6–O7", "group": "O", "length_ang": 1.697, "bond_order": 1.54, "charge": -0.8, "hydrogen_bonds_accepted": 2, "angle_from_the_leaving_atom": 110}, {"atoms": "Ti6–O8", "group": "OH", "length_ang": 1.868, "bond_order": 0.84, "charge": -0.86, "hydrogen_bonds_accepted": 0, "angle_from_the_leaving_atom": 109}, {"atoms": "Ti6–O9", "group": "OH", "length_ang": 1.865, "bond_order": 0.82, "charge": -0.85, "hydrogen_bonds_accepted": 1, "angle_from_the_leaving_atom": 108}]}, {"point": "saddle 1", "what": "Between the two ends of its descents, Ti6–O5 breaks.", "unstable_mode_per_cm": "41i", "that_mode_mostly_changes": ["O5–Ti6"], "free_energy_at_25_C_kJ_per_mol": {"ωB97M-V": -2.4, "PBE0-D3(BJ)": -3.1, "r²SCAN-D4": -5.3, "LC-ωPBE-D3(BJ)": 1.0, "ωB97M-V in C-PCM": -20.2}, "energy_without_thermal_terms_by_ωB97M-V_kJ_per_mol": -94.7, "centre": "Ti6", "centre's_charge": 1.49, "centre's_neighbours": [{"atoms": "Ti6–O5", "group": "OH(Ti), which leaves", "length_ang": 3.119, "bond_order": 0.05, "charge": -0.85, "hydrogen_bonds_accepted": 0}, {"atoms": "Ti6–O7", "group": "OH", "length_ang": 1.826, "bond_order": 0.93, "charge": -0.81, "hydrogen_bonds_accepted": 1, "angle_from_the_leaving_atom": 75}, {"atoms": "Ti6–O8", "group": "OH", "length_ang": 1.824, "bond_order": 0.94, "charge": -0.84, "hydrogen_bonds_accepted": 0, "angle_from_the_leaving_atom": 73}, {"atoms": "Ti6–O9", "group": "OH", "length_ang": 1.796, "bond_order": 1.05, "charge": -0.79, "hydrogen_bonds_accepted": 0, "angle_from_the_leaving_atom": 75}, {"atoms": "Ti6–O10", "group": "OH", "length_ang": 1.845, "bond_order": 0.92, "charge": -0.82, "hydrogen_bonds_accepted": 0, "angle_from_the_leaving_atom": 177}]}, {"point": "the products' complex", "molecules": "TiH₆O₅ + TiH₃O₄⁻ + 3 H₂O", "free_energy_at_25_C_kJ_per_mol": {"ωB97M-V": -13.2, "PBE0-D3(BJ)": -11.1, "r²SCAN-D4": -19.1, "LC-ωPBE-D3(BJ)": -8.5, "ωB97M-V in C-PCM": -23.7}, "energy_without_thermal_terms_by_ωB97M-V_kJ_per_mol": -108.5, "centre": "Ti6", "centre's_charge": 1.45, "centre's_neighbours": [{"atoms": "Ti6–O5", "group": "OH(Ti), which leaves", "length_ang": 3.762, "bond_order": 0, "charge": -0.83, "hydrogen_bonds_accepted": 1}, {"atoms": "Ti6–O7", "group": "OH", "length_ang": 1.899, "bond_order": 0.72, "charge": -0.86, "hydrogen_bonds_accepted": 1}, {"atoms": "Ti6–O8", "group": "O", "length_ang": 1.699, "bond_order": 1.54, "charge": -0.79, "hydrogen_bonds_accepted": 2}, {"atoms": "Ti6–O9", "group": "OH", "length_ang": 1.862, "bond_order": 0.86, "charge": -0.86, "hydrogen_bonds_accepted": 0}, {"atoms": "Ti6–O10", "group": "OH", "length_ang": 1.872, "bond_order": 0.79, "charge": -0.85, "hydrogen_bonds_accepted": 1}]}], "barrier": {"at_25_C_kJ_per_mol": {"ωB97M-V": 37.7, "PBE0-D3(BJ)": 44.1, "r²SCAN-D4": 41.7, "LC-ωPBE-D3(BJ)": 38.0, "ωB97M-V in C-PCM": 37.0}, "range_over_the_methods_kJ_per_mol": 7.1, "that_range_as_percent_of_ωB97M-V's_barrier": 19, "by_ωB97M-V_it_runs": "from the reactants' complex to saddle 1", "its_parts_by_ωB97M-V_kJ_per_mol": {"energy_in_a_vacuum": 64.5, "the_continuum": -21.5, "zero_point_energy": -6.3, "thermal_enthalpy": -1.0, "minus_T_times_entropy": 1.9}, "the_same_rise_by_the_structures'_B3LYP-D4_kJ_per_mol": 42.2}, "rates": [{"celsius": 25, "barrier_by_ωB97M-V_kJ_per_mol": 37.7, "log10_of_the_rate_per_second_with_1_mol_per_L_of_etchant": {"ωB97M-V": 6.2, "PBE0-D3(BJ)": 5.1, "r²SCAN-D4": 5.5, "LC-ωPBE-D3(BJ)": 6.1, "ωB97M-V in C-PCM": 6.3}}, {"celsius": 80, "barrier_by_ωB97M-V_kJ_per_mol": 38.0, "log10_of_the_rate_per_second_with_1_mol_per_L_of_etchant": {"ωB97M-V": 7.2, "PBE0-D3(BJ)": 6.3, "r²SCAN-D4": 6.6, "LC-ωPBE-D3(BJ)": 7.2, "ωB97M-V in C-PCM": 7.3}}], "net_reaction": {"about": "That bond's reaction with the neutral reagent, between separate molecules in the continuum with no explicit water, each at 1 mol/L but for water, which is pure. Against eight measured equilibria, ωB97M-V's net reactions are 28 kJ/mol (109%) too favourable for the four in which HF replaces a borate's OH, and 6 (47%) off on average for the rest.", "smiles": "O + [OH][Ti]([OH])([OH])[O][Ti]([OH])([OH])[OH] >> [OH][Ti]([OH])([OH])[OH] + [OH][Ti]([OH])([OH])[OH]", "free_energy_at_25_C_kJ_per_mol": {"ωB97M-V": 10.6, "PBE0-D3(BJ)": 14.3, "r²SCAN-D4": 14.1, "LC-ωPBE-D3(BJ)": 12.0, "CCSD(T)": 25.3, "ωB97M-V in C-PCM": 9.7}, "energy_without_thermal_terms_by_ωB97M-V_kJ_per_mol": 41.7}, "starts_in_the_search": 11122, "series": ["M(OH)₃–OM(OH)₃, in which what changes is the element M", "Ti(OH)₃–OTi(OH)₃ with each etchant"], "structures_ang": {"the separate cluster": ["O -1.790 0.089 1.139", "Ti -1.067 1.429 0.166", "O -0.587 2.858 1.194", "O -2.197 2.038 -1.131", "O 0.405 0.627 -0.563", "Ti 1.207 -0.985 -0.468", "O 2.856 -0.917 0.282", "O 0.030 -1.947 0.574", "O 1.415 -1.752 -2.107", "H -1.312 -0.775 1.121", "H -0.229 2.789 2.094", "H -2.827 1.477 -1.610", "H 3.134 -0.312 0.989", "H 0.258 -2.747 1.076", "H 0.703 -1.872 -2.757"], "the reactants' complex": ["O -1.808 2.828 0.639", "Ti -1.377 2.331 -1.109", "O -1.767 3.685 -2.295", "O -2.362 0.894 -1.590", "O 0.347 1.942 -1.069", "Ti 1.684 0.628 -0.829", "O 1.225 -0.818 -1.588", "O 3.294 1.270 -1.527", "O 1.870 0.315 1.000", "O 1.831 -3.282 -0.676", "O -1.371 -1.504 -0.954", "O -1.293 -1.378 1.826", "O -0.429 1.128 2.355", "O 1.356 -2.271 1.869", "H -2.733 2.943 0.908", "H -1.150 4.408 -2.491", "H 0.389 -2.101 1.910", "H -0.431 -1.311 -1.191", "H 3.755 0.821 -2.250", "H 1.765 -0.609 1.339", "H 1.617 -2.398 -1.081", "H -2.051 -0.035 -1.370", "H -1.383 -1.501 0.031", "H -2.026 -1.657 2.394", "H -1.086 -0.437 2.078", "H -0.922 1.760 1.782", "H 0.419 0.961 1.880", "H 1.141 -3.880 -0.999", "H 1.496 -2.730 1.008"], "saddle 1": ["O -0.852 -2.871 -0.744", "Ti -0.102 -1.461 -1.282", "O -1.433 -0.153 -1.657", "O 0.966 -1.727 -2.821", "O 1.006 -0.747 0.017", "Ti 0.701 2.347 0.274", "O -1.010 1.714 0.192", "O 1.541 1.764 1.785", "O 1.582 2.087 -1.269", "O 0.606 4.183 0.430", "O 0.637 -0.632 2.780", "O -1.915 0.038 2.266", "O -2.800 -2.296 1.074", "O 2.890 0.175 -2.638", "H -2.271 -0.757 1.801", "H -2.365 -0.415 -1.683", "H 1.122 -2.593 -3.226", "H -1.233 1.054 -0.528", "H 1.304 0.916 2.234", "H 3.108 0.513 -3.520", "H 0.805 -1.090 3.616", "H 0.942 -0.912 0.978", "H -0.341 -0.453 2.733", "H 0.178 4.584 1.203", "H -1.647 0.660 1.552", "H -2.114 -2.540 0.397", "H -3.621 -2.191 0.570", "H 2.239 -0.558 -2.793", "H 2.077 1.362 -1.739"], "the products' complex": ["O -0.192 0.152 1.947", "Ti -1.743 -0.373 1.152", "O -1.752 -2.171 1.536", "O -3.351 -0.015 2.028", "O -1.680 -0.580 -0.697", "Ti 2.070 -0.432 -0.958", "O 2.293 -0.221 0.916", "O 1.508 1.064 -1.533", "O 3.644 -0.986 -1.783", "O 0.762 -1.747 -1.213", "O 0.621 -3.464 0.910", "O 0.458 2.940 0.084", "O -1.919 1.857 0.677", "O -0.995 1.335 -2.551", "H 0.725 0.002 1.594", "H -0.932 -2.701 1.385", "H -3.658 0.903 2.071", "H 0.980 2.972 0.900", "H -0.054 1.275 -2.238", "H 4.132 -0.446 -2.423", "H -0.166 -1.415 -1.120", "H 2.710 -0.957 1.391", "H 0.757 -2.871 0.126", "H -1.045 2.276 0.437", "H 0.908 2.257 -0.483", "H 1.290 -3.179 1.551", "H -2.533 2.091 -0.035", "H -1.262 2.247 -2.364", "H -1.576 0.190 -1.308"]}, "run_times": ["search by a learned potential (OrbMol-v2) plus a model of solvation (29 atoms): 893 s on 32 vCPUs (AMD EPYC).", "convergence of saddles, with the descents to their ends, by B3LYP-D4 in C-PCM water, in PySCF, 2 runs (29 atoms): 495 to 908 s each on 16 vCPUs (AMD EPYC).", "relaxation of the lowest candidates by B3LYP-D4 in C-PCM water, in PySCF, 4 runs (29 atoms): 300 to 1,385 s each on 16 vCPUs (AMD EPYC).", "search by a learned potential (OrbMol-v2) plus a model of solvation, 5 runs (14 to 29 atoms): 144 to 942 s each on 16 vCPUs (AMD EPYC).", "vibrations by B3LYP-D4 in C-PCM water, in PySCF, 4 runs (29 atoms): 869 to 1,423 s each on 32 vCPUs (AMD EPYC, Intel Xeon).", "def2-TZVPD single points in PySCF, in four functionals in SMD water, and in ωB97M-V also in C-PCM and a vacuum, 6 runs (29 atoms): 1,106 to 1,395 s each on 8 vCPUs (AMD EPYC).", "relaxation of the lowest candidates by B3LYP-D4 in C-PCM water, in PySCF (15 atoms): 377 s on 8 vCPUs (Intel Xeon).", "vibrations by B3LYP-D4 in C-PCM water, in PySCF (15 atoms): 313 s on 16 vCPUs (AMD EPYC).", "search by a learned potential (OrbMol-v2) plus a model of solvation, with no result as it stopped with an error: 64 s on 16 vCPUs (AMD EPYC).", "relaxation of the lowest candidates by B3LYP-D4 in C-PCM water, in PySCF, 3 runs (3 to 14 atoms): 17 to 163 s each on 4 vCPUs (AMD EPYC).", "vibrations by B3LYP-D4 in C-PCM water, in PySCF, 3 runs (3 to 14 atoms): 7 to 258 s each on 4 vCPUs (AMD EPYC, Intel Xeon).", "search by a learned potential (OrbMol-v2) plus a model of solvation, 2 runs (3 to 9 atoms): 10 to 205 s each on 4 vCPUs (AMD EPYC, Intel Xeon).", "def2-TZVPD single points in PySCF, in four functionals in SMD water, and in ωB97M-V also in C-PCM and a vacuum, 4 runs (3 to 15 atoms): 18 to 500 s each on 4 vCPUs (AMD EPYC)."]}